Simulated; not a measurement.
{"formula": "SrCa2Se3", "space_group": "P-3m1", "property": "point defect", "of": {"defect": "interstitial Se"}, "method": {"name": "HSE06 supercell at one k-point, with the atoms held where r²SCAN+rVV10 left them after a search in PBEsol, and corrected for its size", "program": "VASP 6.6.1, with our DFT code for the band gap and the permittivities, and pydefect 0.10.1 for the correction"}, "notes": ["Charges from +2 to −2 were calculated, in a supercell of 54 atoms whose images lie 12.8 Å apart. There, at one mean-value k-point, away from Γ, VASP relaxed 16 defect structures with PBEsol, and then, with r²SCAN+rVV10, the best at each charge that the defect held. A relaxation stops, often at its first step in the second functional, once it is predicted to gain under 4 meV more in the first or 8 meV in the second, and that gain is counted. One that runs out of steps may have up to 50 meV left. The size correction (after Kumagai and Oba) uses a static permittivity of 10.6 to 10.7 by axis.", "VASP then ran HSE06 on six of the defect's structures and on the perfect cell, with the atoms held. Those are the states that were stable in r²SCAN or might become so, and the hybrid hasn't tested any other charge. The valence-band top is the perfect cell's highest level, moved by r²SCAN's step from its k-point to the true top, and the gap of 3.0 eV is HSE06's by our DFT code.", "Each charge's spin was chosen at a k-point that splits degenerate levels, and in PBEsol unless another came close there, so a higher one may be the true one. Only its likeliest places were calculated, so a lower one may have been missed. Only the nearest neighbours are listed, so longer bonds may be left out.", "The remaining notes are on the crystal's structure and ground state.", "The gap in r²SCAN+rVV10 is typically 20 to 30% too narrow, by our tests."], "caution": "Some of these results are doubtful; see the notes after them.", "structure": {"cell": {"a": 4.255, "c": 10.437}, "sites": [["Sr", "1a", 0, 0, 0], ["Ca", "2d", "1/3", "2/3", 0.3388], ["Se", "1b", 0, 0, 0.5], ["Se", "2d", "1/3", "2/3", 0.8217]], "relaxed_in": "r²SCAN+rVV10", "starting_structure": "a calculated one from the Open Quantum Materials Database"}, "values": {"host_band_gap_eV": 2.97, "stable_charges": [2, 1, 0], "transition_levels": [{"charges": "+2/+1", "above_valence_band_eV": 0.11, "below_conduction_band_eV": 2.85}, {"charges": "+1/0", "above_valence_band_eV": 0.28, "below_conduction_band_eV": 2.68}]}, "ground_state": {"method": "r²SCAN+rVV10", "program": "our DFT code", "energy_above_hull_meV_per_atom": 9, "magnetic_order": "none"}, "notes_on_the_results": {"notes": ["As the Fermi level rises through the gap, the defect's charge goes from +2 to +1, then 0. (+2/+1) lies 0.11 eV above the valence-band top and 2.85 eV below the conduction-band bottom. (+1/0) lies 0.28 eV above the valence-band top and 2.68 eV below the conduction-band bottom. No negative state was found to be stable in the gap (though the crossing (0/−2) lies only 0.12 eV inside the conduction band).", "Counting from the valence-band top, the study from r²SCAN+rVV10's energies, in the same gap, has (+2/+1) at 0.06 eV; (+1/0) at 0.36 eV.", "At a charge of 0, it has 1 Se at 2.35 Å and 2 Ca at 2.71 Å, and one Se atom has moved 1.2 Å away from it. At a charge of +1, with one unpaired electron and 57% of the atoms' spin on two Se, it has 1 Se at 2.34 Å and 2 Ca at 2.74 Å, and one Se atom has moved 1.2 Å away from it. At a charge of +2, it has 3 Se at 2.54 to 2.62 Å and 1 Ca at 2.68 Å, and one Ca atom has moved 0.9 Å away from it.", "That near the valence-band top, and at so high a charge, (+2/+1) may not lie in the gap at all, given the error of the correction for the cell's size.", "The charge +1 is stable by only 0.09 eV, which is within this method's error, so it may not be stable at all. HSE06 often makes so wide a gap too narrow, by a few tenths of an eV or, in the widest, by over 2 eV, so levels may lie further from one edge or both than is given, and one just inside the true gap may be missed."], "on_the_method": {"known_error": "This sort of defect wasn't checked systematically, but donors' levels deeper than 0.1 eV were 0.3 eV from measured ones on average, and anion vacancies' 0.5 eV."}}, "run_times": {"this_property": ["Our DFT code, r²SCAN single point, 2 runs (6 atoms): 6 s (81 k-points) and 8 s (243 k-points) on 4 vCPUs (AMD EPYC).", "Our DFT code, r²SCAN single point with band energies, 2 runs (6 atoms, 81 k-points): 7 s (bands at 11 k-points) and 13 s (bands at 58 k-points) on 4 vCPUs (AMD EPYC).", "Our DFT code, HSE06 single point with band energies (6 atoms, 81 k-points, bands at 1 k-point): 24 s on 16 vCPUs (AMD EPYC).", "Our DFT code, r²SCAN single point with band energies (6 atoms, 144 k-points, bands at 4 k-points): 8 s on 4 vCPUs (Intel Xeon).", "Our DFT code, r²SCAN DFPT Γ-point phonons, permittivity and Born charges with their ground state (6 atoms, 81 k-points, further k-points of its own for the field's response): 14 s on 16 vCPUs (AMD EPYC).", "pydefect, finite-size charge corrections, 31 runs: 2 to 4 s each on 4 vCPUs, summing to 74 s.", "Its runs, timed or not, include those on the perfect crystal, and the semilocal search for the defect's structures."]}}